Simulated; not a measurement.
{"formula": "Ag4TeSe5", "space_group": "I4/m", "property": "lattice thermal conductivity", "of": {"temperature_K": 300}, "method": {"name": "the phonons' Boltzmann equation with three-phonon, four-phonon and isotope scattering but none by electrons, and wave-like tunnelling between branches, on forces from r²SCAN", "program": "The DFT code, phono3py 4.13 and FourPhonon 1.3, with our own scripts for the force constants", "known_error": "In our tests near 300 K, some in PBEsol, crystals that were too anharmonic for this method or had imaginary modes came out at 0.3 to 4 times the measured value."}, "notes": ["The crystal is taken as perfectly ordered, and any mixing of its elements on one kind of site, as in a solid solution, would usually lower the conductivity, and greatly if their masses differ widely.", "In r²SCAN the crystal has no gap, or one of under 0.1 eV. Heat that electrons carry, which is most of a good metal's, is left out, and so is their scattering of phonons. In our test, InAs, InSb and black phosphorus, whose calculated gaps are under 0.1 eV, came within 13% of their measured conductivities. Cu, TiC and θ-TaN came within 15% of the lattice's part in published calculations that have that scattering, but W was 4 times as high. Al was about 2 to 3.5 times as high as published even without it. TiN, HfN, TaC and NbC, which were checked for their high values, were 4 to 9 times as high as published lattice parts.", "An element's sites are numbered in the order in which the structure lists them.", "The supercells' electrons are smeared by 0.2 eV, which weakens any anomaly that comes from the Fermi surface.", "Wavevectors q are in the reciprocal axes of the conventional cell.", "The values leave out spin–orbit coupling."], "caution": "Some of these results are doubtful; see the notes after them.", "structure": {"cell": {"a": 8.874, "c": 5.556}, "sites": [["Ag", "8h", 0.2031, 0.3951, 0], ["Te", "2a", 0, 0, 0], ["Se", "2b", 0, 0, 0.5], ["Se", "8h", 0.0896, 0.699, 0]], "relaxed_in": "r²SCAN", "starting_structure": "a calculated one from the Alexandria database"}, "values": {"conductivity_W_per_m_K": null}, "ground_state": {"method": "r²SCAN", "program": "dft", "energy_above_hull_meV_per_atom": 17, "magnetic_order": "none"}, "notes_on_the_results": {"notes": ["The conductivity isn't settled, since at 300 K the calculated widths of its phonons are on average 18.6% of their frequencies, counting none as over 100%, and we trust this perturbation theory only up to 8%. The fitted force constants give no imaginary phonon.", "The solution itself came to 0.94 W/(m K), as a mean over directions. That and the figures below may be far off, and count as no values. In our tests, crystals that were too anharmonic mostly came out at 0.4 to 0.9 times their measured conductivities, but CuI at 4 times. The force constants were fitted to the forces in 128 randomly displaced supercells, without the long-range forces of Born charges, which need a gap.", "By direction, the solution came to 0.83 W/(m K) in the plane of a and b, and 1.16 along c.", "The heat capacity is 1.85 MJ/(m³ K). In displacements as large as classical thermal motion's, the cubic forces are 28% of the harmonic ones. The strongest bonds set that figure, which says little of a loosely held atom. Over all the modes, most of which carry little heat, the phonons' widths are on average 18.6% of their frequencies. Four-phonon collisions make 18% of the scattering of those that carry the heat.", "Half of the heat is carried by phonons below 35 cm⁻¹, and nine tenths below 123, in a spectrum that reaches 164. Half is carried by free paths of over 3.5 nm, in modes that hold 1.7% of the heat capacity. Half is carried by phonons that are faster than 1.5 km/s, and half by those that live longer than 2.1 ps. These medians follow whichever modes still carry the heat, so more scattering can raise them.", "By frequency, in steps of 20 cm⁻¹ from zero, the shares of the heat are 28, 26, 16, 11, 6, 3 and 6%, with 4% above 140. By branch, counted from the lowest at each wavevector, the first 6 carry 32, 14, 13, 4, 3 and 4%, and the other 24 together 30%.", "These are the 8 modes with the largest shares of the heat on this mesh of 882 wavevectors, each with its number of equivalent wavevectors, its frequency, speed and lifetime, and their joint share: branch 1 at q = (1/7, 0, 0), ×4, 8 cm⁻¹, 1.5 km/s, 120 ps, 7.2%; branch 1 at q = (1/7, 1/7, 0), ×4, 12 cm⁻¹, 1.5 km/s, 61 ps, 3.2%; branch 3 at q = (1/7, 0, 1/9), ×8, 31 cm⁻¹, 3.6 km/s, 3.8 ps, 2.7%; branch 3 at q = (1/7, 0, 0), ×4, 20 cm⁻¹, 3.5 km/s, 7.0 ps, 2.4%; branch 1 at q = (1/7, 0, 1/9), ×8, 13 cm⁻¹, 1.6 km/s, 16 ps, 2.2%; branch 3 at q = (1/7, 1/7, 1/9), ×8, 35 cm⁻¹, 3.4 km/s, 3.9 ps, 2.1%; branch 2 at q = (0, 0, 1/9), ×2, 10 cm⁻¹, 1.4 km/s, 50 ps, 1.9%; branch 1 at q = (0, 0, 1/9), ×2, 10 cm⁻¹, 1.4 km/s, 50 ps, 1.9%. The modes nearest Γ also stand for the longer waves that the mesh misses, so their shares, and those of the lowest frequencies, depend on the mesh. The four-phonon rates are sampled at random, so the lifetime and share of a mode that is scattered mostly that way can be far off.", "It would be 15% higher without four-phonon scattering, the same with one isotope of each element, and 2% lower by relaxation times, which treat every collision as resisting the flow. Tunnelling between modes gives 42% of it, or 0.39 W/(m K), which is left out of the shares of the heat above. Our own correction for the longest sound waves, which phono3py's mesh samples poorly, gives 6% of the conductivity. In grains of 100 nm, whose walls scatter every phonon, it is 0.86 W/(m K), or 91% as much. Of the heat in those grains, tunnelling aside, half is carried below 42 cm⁻¹ and nine tenths below 129, and the lowest three branches carry 53%. With the bulk crystal's tunnelling, the conductivity within such a grain is 0.74 W/(m K) along a, 0.74 along b and 1.10 along c. Tunnelling isn't calculated again for the mean values without four-phonon scattering, with one isotope of each element and in grains, but is held at 0.39 W/(m K).", "By the fitted force constants, the lowest optical mode at Γ is 55 cm⁻¹, moving the atoms mostly along c, with 72% of its kinetic energy on Ag and 28% on Se (28% on Se2); and the lowest mode of the waves that double the cell, at q = (1/2, 0, 1/2), is 31 cm⁻¹, with 99% of its kinetic energy on Se (83% on Se2 and 16% on Se1). Under 40 cm⁻¹ the fit can be off by tens of cm⁻¹, and can hide a weak instability.", "At 300 K its phonons are strongly damped. Heat then also shifts their frequencies, which is left out, and can change the value by a third or more.", "A separate calculation of its harmonic spectrum, by frozen waves, found no imaginary mode at its own wavevectors."]}, "run_times": {"this_property": ["Drawing of randomly displaced supercells: 1 s on 4 vCPUs (AMD EPYC).", "r²SCAN single point, 48 runs: from 38 s (30 atoms, 32 k-points) to 8.1 min (50 atoms, 20 k-points) on 4 vCPUs, summing to 86 min.", "r²SCAN single point, 70 runs: from 15 s (30 atoms, 3×3×3 k-mesh) to 3.2 min (50 atoms, 3×3×3 k-mesh) on 16 vCPUs, summing to 51 min.", "r²SCAN single point, 14 runs: from 3 s (50 atoms, 18 k-points) to 4 s (50 atoms, 30 k-points) on one H100 GPU, summing to 54 s.", "phono3py and FourPhonon, phonon Boltzmann transport with three-phonon scattering and randomly sampled four-phonon processes, after a fit of force constants to given forces (10 atoms, 882 three-phonon q-points): 3.3 min on 16 vCPUs (AMD EPYC).", "Together these used 20 vCPU-hours and 54 s of an H100."]}}